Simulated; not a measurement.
{"title": "Diffusion of Pd through hexagonal MoC, by Mo vacancies", "series": ["Guests in hexagonal MoC, on the Mo site", "Pd in conducting carbides, on a metal's site"], "method": "Plane-wave PAW DFT in our DFT code, in a neutral periodic cell of the ideal crystal, of fixed size, at 0 K, with no zero-point energy or spin–orbit coupling. The learned potential PET-OMat-S 1.0 proposed starting structures, and gives none of the values. r²SCAN relaxed them with quicker settings: a 2×2×2 k-mesh, a smearing of 0.2 eV, coarser grids, larger cores for a host's late metals, and plane waves that fade out around 390 eV. r²SCAN's energies are single points at those structures, on a 6×6×6 mesh (interpolated from a coarser one) with that cutoff at 450 eV and a search for lower electronic and magnetic states, and are extrapolated from a smearing of 0.1 eV to none. PBEsol, RPBE and optB86b-vdW gave single points on the coarse mesh, with spin only where r²SCAN has moments and with those structures stretched to each one's own lattice, and take r²SCAN's correction for the mesh.", "search": "The potential found 28 forms and tried 133 paths between them. r²SCAN then made 18 relaxations, screened the saddles that could matter by single points, and made 11 climbing-image elastic bands, from bent starts. No saddle's vibrations were calculated. The search allows one vacancy, within 5.1 Å of the guest, and at most one host atom on a wrong site, so it leaves out clusters of vacancies. This is diffusion through the perfect lattice, while in a real film grain boundaries are often much faster.", "definitions": "The migration barrier is the highest saddle of the lowest path found on which the guest can travel without end, over the defect's lowest form. The pair has to travel as a whole, so the vacancy must also get round the guest, or leave it and come back. A binding energy is positive where the two attract. The activation energies are the highest saddle over the lone guest on its site, with and without the cost of making the vacancy, and hold at low temperature while few guests are paired. But where a vacancy costs less than the binding energy, most guests on these sites are paired in equilibrium, so the one with equilibrium vacancies counts from the pair, and equals the migration barrier. Clusters aren't allowed for. A guest that prefers another sort of site has to pay that difference too. A removed host atom goes to a reservoir at either of two limits. Each is where the host meets that pure element (body-centred cubic Mo; diamond) or, if that comes first, where the other element's vacancies cost nothing. Each method has its own limits, which are named as in r²SCAN. These are outer bounds, which ignore antisites, the host's other compounds and any that the guest would form. A relaxation volume is by how much the defect would swell the crystal at a fixed shape (which the bulk modulus also assumes), and directions are on the conventional cell's three axes.", "known_errors": "Against measurements, the main method's activation energies with equilibrium vacancies, taken at a pure element's chemical potential or midway between the two and not at these records' narrower limits, were 51% off on average (2.25 eV, and at worst 101% too high, for Mo in MoSi₂) for 10 cases in TiC, ZrC, NbC, NiAl, MoSi₂, TiSi₂, CoSi₂ and TiN, and 9 were too high. That misses our mark for the values. The other functionals erred alike. The cell's size and the search's limits explain a part. The rest, which wasn't tested, is probably that real samples are off stoichiometry, and diffuse by clusters of defects or along boundaries. So diffusion in a real film may be many decades faster. The barrier wasn't checked apart from the other terms. In tests, a final mesh 1.6 times as dense moved 9 barriers by 0.01 eV on average (0.4% of their size, and 0.03 eV at most), and 21 vacancies' formation energies by 0.03 eV on average (1.4% of their size, and 0.13 eV at most). Cells of twice the size moved 14 barriers by 0.09 eV on average (3.0% of their size, and 0.39 eV at most), and 12 vacancies' formation energies by 0.07 eV on average (2.3% of their size, and 0.29 eV at most). VASP in our DFT code's place moved 7 barriers by 0.01 eV on average (0.3% of their size, and 0.02 eV at most), and 4 vacancies' formation energies by 0.01 eV on average (0.3% of their size, and 0.02 eV at most). The search can miss a lower path or form. Of 53 routes that a test searched again, twice as hard and with other potentials, 4 ended with a saddle or a resting form over 0.1 eV lower, and 2 with one that much higher, by up to 23% of the barrier. Binding energies are less sure in proportion. The denser mesh moved 7 of them by 0.03 eV on average (9% of their size, and 0.06 eV at most), and the larger cells moved 10 by 0.04 eV (10%, and 0.14 eV at most).", "host": {"name": "hexagonal MoC", "structure": "WC type", "space_group": "P-6m2 (187)", "r²SCAN lattice constants, Å": [2.912, 2.912, 2.817], "r²SCAN bulk modulus, GPa": 365, "supercell": "128 sites, at least 11.27 Å from their images", "formation energy, eV per atom": {"r²SCAN": -0.21, "PBEsol": -0.23, "RPBE": -0.18, "optB86b-vdW": -0.23}, "r²SCAN mean Bader charges, e": {"Mo": 1.34, "C": -1.34}, "r²SCAN chemical potentials, in eV from the pure elements'": {"Mo-rich": {"Mo": 0.0, "C": -0.43}, "C-rich": {"Mo": -0.43, "C": 0.0}}}, "values": {"migration barrier, eV": {"r²SCAN": 3.16, "PBEsol": 3.38, "RPBE": 3.15, "optB86b-vdW": 3.29}, "vacancy's formation energy, eV": {"against pure Mo": {"r²SCAN": 5.99, "PBEsol": 6.28, "RPBE": 5.59, "optB86b-vdW": 6.09}, "Mo-rich": {"r²SCAN": 5.99, "PBEsol": 6.28, "RPBE": 5.59, "optB86b-vdW": 6.09}, "C-rich": {"r²SCAN": 5.56, "PBEsol": 5.83, "RPBE": 5.22, "optB86b-vdW": 5.64}}, "activation energy with equilibrium vacancies, eV": {"Mo-rich": {"r²SCAN": 8.37, "PBEsol": 8.95, "RPBE": 7.98, "optB86b-vdW": 8.66}, "C-rich": {"r²SCAN": 7.95, "PBEsol": 8.5, "RPBE": 7.62, "optB86b-vdW": 8.21}}, "binding energy of the lowest pair, eV": {"r²SCAN": 0.78, "PBEsol": 0.71, "RPBE": 0.76, "optB86b-vdW": 0.72}, "activation energy at a fixed concentration of vacancies, eV": {"r²SCAN": 2.38, "PBEsol": 2.67, "RPBE": 2.4, "optB86b-vdW": 2.57}, "r²SCAN binding energy of a pair 5.04 Å apart, partly with the quicker settings, eV": 0.17, "the path's highest hop that moves the guest": {"in which": "the guest moves 2.88 Å", "its top over the lowest pair, eV": {"r²SCAN": 2.92, "PBEsol": 3.08, "RPBE": 2.83, "optB86b-vdW": 2.98}}, "directions": "That barrier is for travel within the (0 0 1) plane or any equivalent. A vacancy that goes further than 5.1 Å from the guest wasn't tried, and might open more directions at that barrier.", "migration barrier in all three dimensions (an upper bound), eV": {"r²SCAN": 3.52, "PBEsol": 3.67, "RPBE": 3.42, "optB86b-vdW": 3.56}, "agreement": "r²SCAN, PBEsol, RPBE and optB86b-vdW put the migration barrier from 3.15 to 3.38 eV, a spread of 7% of r²SCAN's value."}, "rates": {"about": "Each is log₁₀ of a rate in s⁻¹, as ν exp(−E/kT) with that functional's energy. ν is 4.2 THz, the frequency in a sine-shaped well of the limiting hop's r²SCAN height, length and mass. That leaves out the entropy and the number of equivalent hops, which can add two or more decades, and an error of 0.1 eV is 0.75 decades at 400 °C.", "one pair's passages over the highest saddle": {"100 °C": {"r²SCAN": -30.1, "PBEsol": -33.0, "RPBE": -30.0, "optB86b-vdW": -31.8}, "400 °C": {"r²SCAN": -11.0, "PBEsol": -12.7, "RPBE": -11.0, "optB86b-vdW": -12.0}, "800 °C": {"r²SCAN": -2.2, "PBEsol": -3.3, "RPBE": -2.2, "optB86b-vdW": -2.8}}}, "the lowest form, in r²SCAN": {"form": "The guest is on a site of Mo, 0.25 Å from its centre. Empty site: Mo (2.6 Å from the guest).", "guest's nearest atoms' distances, Å": {"C": [2.18, 2.18, 2.18, 2.46, 2.47, 2.47]}, "guest's Bader charge, e": 0.24, "guest's Bader volume, Å³": 14.3, "guest's moment, μB": 0.0, "relaxation volume, Å³": -0.9, "atoms around the guest (x y z from it, Å)": "C 0.00 1.86 -1.13; C 1.61 -0.93 -1.13; C -1.61 -0.93 -1.13; C 0.00 1.77 1.71; C 1.54 -0.89 1.72; C -1.54 -0.89 1.72; Mo 1.44 2.52 0.25; Mo -1.44 2.52 0.25; Mo 2.91 -0.02 0.25; Mo -2.91 -0.02 0.25; Mo 1.47 -2.52 0.25; Mo -1.47 -2.52 0.25; Mo 0.00 0.00 3.03"}, "the highest saddle, in r²SCAN": {"on a hop in which": "an atom of Mo moves 2.81 Å", "that atom's nearest atoms' distances, Å": {"C": [1.94, 1.94, 2.43, 2.43], "Mo": [2.47]}, "guest's nearest atoms' distances, Å": {"C": [2.24, 2.24, 2.25, 2.25, 2.33, 2.33], "Mo": [2.82, 2.82, 2.82, 2.82, 2.9, 2.91]}, "guest's Bader charge, e": 0.25, "guest's Bader volume, Å³": 13.6, "guest's moment, μB": 0.0, "relaxation volume, Å³": 1.4, "atoms around the guest (x y z from it, Å)": "C 0.11 1.72 1.43; C 0.11 1.72 -1.43; C -1.44 -0.96 1.43; C -1.44 -0.96 -1.43; C 1.51 -0.88 -1.55; C 1.51 -0.88 1.54; Mo -1.34 2.48 0.00; Mo 0.09 -0.06 2.81; Mo 0.09 -0.06 -2.81; Mo -2.82 -0.09 0.00; Mo 1.59 2.43 0.00; Mo -1.31 -2.60 0.00; Mo 2.48 -1.54 0.00"}, "path": {"about": "Energies here are r²SCAN's with the quicker settings, over form A, which is the lowest with the final ones. These hops can be repeated without end, and each round advances the guest by 2.52 Å along [1 2 0] on average.", "forms": {"A": {"energy, eV": 0.0, "form": "The guest is on a site of Mo, 0.25 Å from its centre. Empty site: Mo (2.6 Å from the guest)."}, "B": {"energy, eV": 0.45, "form": "The guest is on a site of Mo, 0.04 Å from its centre. Empty site: Mo (2.9 Å from the guest)."}}, "hops": [{"from": "B", "to": "B", "in which": "an atom of Mo moves 2.81 Å", "top, eV": 3.21}, {"from": "B", "to": "B", "in which": "an atom of Mo moves 2.86 Å", "top, eV": 3.06}, {"from": "B", "to": "B", "in which": "the guest moves 2.88 Å", "top, eV": 2.9}]}, "run_times": ["r²SCAN relaxation of the perfect supercell, in our DFT code (128 atoms): 54 s on 16 vCPUs (AMD EPYC).", "r²SCAN single points at the full cutoff, on the fine mesh with a search for lower electronic states, and on the coarse mesh, in our DFT code, 2 runs (127 to 128 atoms): 450 to 935 s each on 16 vCPUs (AMD EPYC, Intel Xeon).", "single points in PBEsol, RPBE, optB86b-vdW, in our DFT code, 2 runs (127 to 128 atoms): 96 to 112 s each on 8 vCPUs (AMD EPYC).", "relaxations of a reference crystal or molecule in each functional, in our DFT code, 8 runs (1 to 8 atoms): 5 to 15 s each on 8 vCPUs (AMD EPYC, Intel Xeon).", "a search for forms and paths with the learned potential PET-OMat-S 1.0, which only proposes structures (127 atoms): 1,359 s on 8 vCPUs (Intel Xeon).", "a stretch of the search for the lowest path, which is many r²SCAN relaxations and elastic bands, in our DFT code (127 atoms): 269 s on one H100.", "r²SCAN single points at the full cutoff, on the fine mesh with a search for lower electronic states, and on the coarse mesh, in our DFT code, 7 runs (127 to 128 atoms): 29 to 42 s each on one H100.", "single points in PBEsol, RPBE, optB86b-vdW, in our DFT code, 2 runs (127 to 128 atoms): 13 to 34 s each on one H100.", "a search for single sites' forms with the learned potential PET-OMat-S 1.0, which only proposes structures, 2 runs (127 to 128 atoms): 66 to 419 s each on 4 vCPUs (AMD EPYC).", "r²SCAN relaxations of one site, in our DFT code, 2 runs (127 to 128 atoms): 93 to 503 s each on 8 vCPUs (AMD EPYC, AMD EPYC 9755)."]}